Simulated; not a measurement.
{"formula": "K(NH3)2Cl", "space_group": "C2/c", "property": "Bader charges", "method": {"name": "r²SCAN+rVV10, with Bader's analysis of the density", "program": "our DFT code", "known_error": "In our tests on over 100 crystals, our DFT code's and VASP's mean charges of an element differed by 0.01 e in the median, and by about 0.3 e at most, in perchlorates, where our DFT code's match a calculation with all the electrons."}, "notes": ["A Bader charge is not an oxidation state: in a salt it's usually smaller, and in an alloy it also counts how the atoms share the space.", "Our own script averages the atoms' charges, and gives any maximum of the density on a bond between two like atoms of a non-metal or metalloid to those atoms.", "The remaining notes are on the crystal's structure and ground state.", "The gap in r²SCAN+rVV10 is typically 20 to 30% too narrow, by our tests."], "values": {"mean_charges_e": {"K": 0.86, "N": -1.18, "H": 0.39, "Cl": -0.82}, "mean_basin_volumes_Å3": {"K": 20.0, "N": 17.9, "H": 3.7, "Cl": 34.4}}, "structure": {"cell": {"a": 6.285, "b": 12.637, "c": 6.304, "beta": 116.12}, "sites": [["K", "4e", 0, 0.2191, 0.25], ["N", "8f", 0.2234, 0.0855, 0.667], ["H", "8f", 0.0486, 0.0727, 0.6179], ["H", "8f", 0.2035, 0.4864, 0.3353], ["H", "8f", 0.2064, 0.3936, 0.1585], ["Cl", "4e", 0, 0.6645, 0.25]], "relaxed_in": "r²SCAN+rVV10", "starting_structure": "a calculated one from the Alexandria database"}, "ground_state": {"method": "r²SCAN+rVV10", "program": "our DFT code", "energy_above_hull_meV_per_atom": 27, "magnetic_order": "none"}, "run_times": {"this_property": ["Our DFT code, r²SCAN+rVV10 single point with Bader charges (20 atoms, 192 k-points): 13 s on 16 vCPUs (Intel Xeon)."]}}